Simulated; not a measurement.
{"formula": "RaUAs2", "space_group": "R-3m", "property": "relaxed structure and formation energy", "method": {"name": "r²SCAN+rVV10", "program": "dft", "known_error": "On compounds of Pa to Cm in our tests, with or without rVV10, it missed over 50 measured formation enthalpies by 0.07 to 0.08 eV per atom and 147 volumes by 2.2% on average."}, "notes": ["DFT took every step of the relaxation. No distortion of lower symmetry was looked for, except any that an order of spins or orbitals brings, so the crystal may be unstable against one.", "The values with spin–orbit coupling rest on a further run, with no atom moved and the spins started along c. All the others leave it out. With Pa to Cm we haven't tested the coupling's effect on the formation energy against measurement, and it can differ much between functionals and between programs.", "The hull is built from a list of measured and predicted phases of these elements, in the same method. Most of those were relaxed by a learned potential and then loosely by DFT, which in a few left the potential's cell as it was.", "In our tests the cohesive energies of Th to Cm missed by up to 1 eV per atom.", "The states at the Fermi level are averaged over about 0.1 eV.", "The formation energy is relative to bcc Ra, α-U and grey As.", "Our list of phases has no other structure of this formula, so none was compared.", "Nearly all the compounds of Ra from which the hull is built are copies of like elements' compounds, so a missing competing phase is likelier than usual.", "A partly filled 5f shell has several states in r²SCAN, and a calculation can end in one that is up to 0.1 eV per atom above the lowest, with another gap and another ranking of the magnetic orders. In our tests, r²SCAN's volumes for metals with moments on uranium ran from 4% too small to 7% too large.", "The moments on uranium are the spins alone, without the orbital moment, which opposes the spin and is usually as large or larger. The real moments on uranium, and their order, may be quite different, and in many such metals they vanish.", "Radium and uranium have no stable isotopes, so this crystal is radioactive.", "DFT can miss strong correlation in the 5f bands of uranium, so the real states at the Fermi level may be quite different.", "r²SCAN+rVV10 can give a metal moments that are too large, or that the real one lacks, and can choose the wrong order."], "caution": "Some of these results are doubtful; see the notes after them.", "structure": {"cell": {"a": 4.391, "c": 22.635}, "sites": [["Ra", "3a", 0, 0, 0], ["U", "3b", 0, 0, 0.5], ["As", "6c", 0, 0, 0.2321]], "relaxed_in": "r²SCAN+rVV10", "before_relaxation": {"source": "a guess, made by putting other elements into another crystal's structure, with its cell estimated from like compounds, by learned potentials and a fit to DFT's volumes", "space_group": "R-3m", "cell": {"a": 4.378, "c": 22.848}, "sites": [["Ra", "3a", 0, 0, 0], ["U", "3b", 0, 0, 0.5], ["As", "6c", 0, 0, 0.2351]]}}, "values": {"formation_energy_eV_per_atom": -1.149, "energy_above_hull_meV_per_atom": 0, "cohesive_energy_eV_per_atom": 4.6, "band_gap_eV": 0.0, "states_at_fermi_level_per_eV_per_atom": 0.6, "unenhanced_sommerfeld_coefficient_mJ_per_K2_per_mol_of_atoms": 1.41, "density_g_per_cm3": 8.09, "volume_Å3_per_atom": 31.5, "magnetic_order": "ferromagnetic", "kind_of_order_is_decided_in_this_method": false, "net_moment_μB_per_formula_unit": 2.0, "formation_energy_with_spin_orbit_eV_per_atom": -1.162, "band_gap_with_spin_orbit_eV": 0.0, "states_at_fermi_level_with_spin_orbit_per_eV_per_atom": 0.69, "dimensions_of_bonding": 3, "is_polar": false, "nearest_neighbours_Å": {"U–As": 2.94, "Ra–As": 3.42}, "neighbours": {"Ra": "6 As at 3.42 Å [RaAs₆ octahedron, angles 80 to 100°]", "U": "6 As at 2.94 Å [UAs₆ octahedron, angles 83 to 97°]", "As": "3 U at 2.94 Å and 3 Ra at 3.42 Å"}, "lowest_mixture_of_other_formulas": [{"formula": "UAs", "space_group": "R-3m", "share_of_atoms": 0.5, "formation_energy_eV_per_atom": -1.139, "structure_is_from": "the Materials Project"}, {"formula": "Ra5As4", "space_group": "Cmce", "share_of_atoms": 0.281, "formation_energy_eV_per_atom": -1.208, "structure_is_by_analogy": true}, {"formula": "Ra3As4", "space_group": "Fdd2", "share_of_atoms": 0.219, "formation_energy_eV_per_atom": -1.081, "structure_is_by_analogy": true}], "energy_above_that_mixture_meV_per_atom": -4}, "notes_on_the_results": {"notes": ["Through its 6 As, Ra shares edges with 6 Ra and 6 U, and corners with 6 U. Through its 6 As, U shares edges with 6 Ra and 6 U, and corners with 6 Ra.", "The relaxed crystal is itself among the listed phases, one built by analogy with a form of BaUAs₂.", "The magnetic order is undecided, since an order that lay near or below parallel spins in rougher runs has no final run on this structure."]}, "run_times": {"relaxation_and_ground_state": ["r²SCAN+rVV10 single point, 4 runs: from 26 s (4 atoms, 392 k-points, light settings) to 65 s (8 atoms, 196 k-points, spin-polarised, light settings) on 4 vCPUs (Intel Xeon), summing to 3.0 min.", "r²SCAN+rVV10 single point, 7 runs (spin-polarised): from 21 s (4 atoms, 1,600 k-points, light settings) to 13 min (16 atoms, 400 k-points, light settings) on 16 vCPUs (Intel Xeon), summing to 33 min.", "r²SCAN+rVV10 single point (8 atoms, 1,024 k-points, spin-polarised): 18 min on 32 vCPUs (Intel Xeon).", "r²SCAN+rVV10 relaxation, 5 runs (spin-polarised): from 84 s (4 atoms, 338 k-points, 5 steps) to 10 min (8 atoms, 144 k-points, 4 steps) on 16 vCPUs (Intel Xeon), summing to 22 min.", "r²SCAN+rVV10 relaxation, with its SCF unconverged (8 atoms, 144 k-points, spin-polarised): 3.0 min on 16 vCPUs (Intel Xeon).", "r²SCAN+rVV10 single point with band energies, 2 runs (4 atoms, 1,728 k-points, spin-polarised): 9.3 min (bands at 481 k-points) and 10 min (bands at 21 k-points) on 16 vCPUs (Intel Xeon).", "r²SCAN+rVV10 single point with density of states (4 atoms, 1,183 k-points, spin-polarised): 7.4 min on 16 vCPUs (Intel Xeon).", "r²SCAN+rVV10+SOC single point with density of states (4 atoms, 1,183 k-points): 33 min on 16 vCPUs (Intel Xeon).", "Together these used 41 vCPU-hours."]}}